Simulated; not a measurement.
{"formula": "La4Pt2In", "space_group": "Pbam", "property": "plasma frequency and Fermi velocity", "method": {"name": "r²SCAN", "program": "The DFT code and BoltzTraP2 26.3.1", "known_error": "In our tests on 28 metals, its plasma frequencies missed the measured ones by 13% in the median and were mostly too high, most of all in the magnets Fe and FeSn, at 1.7 and 2.6 times the measured."}, "notes": ["BoltzTraP2 interpolated the bands from 630 irreducible k-points. The sums over the Fermi surface are at 300 K, without spin–orbit coupling. The plasma frequency is Drude's, unscreened. All electrons are taken to have one mean free path λ, which isn't calculated. Correlations that make electrons heavier are left out.", "These are the figures of the magnetic order that is given, and can change much with that order."], "caution": "The crystal's structure or ground state is in some doubt; see the notes after the results.", "structure": {"cell": {"a": 7.518, "b": 10.917, "c": 4.965}, "sites": [["La", "4g", 0.2406, 0.4276, 0], ["La", "4h", 0.1205, 0.6895, 0.5], ["Pt", "4g", 0.1058, 0.1785, 0], ["In", "2b", 0, 0, 0.5]], "relaxed_in": "r²SCAN", "starting_structure": "a calculated one from the Alexandria database"}, "values": {"plasma_frequency_eV": 2.37, "rms_fermi_velocity_1e5_m_per_s": 3.08, "resistivity_times_mean_free_path_1e-16_ohm_m2": 29.1, "lowest_plasma_frequency_eV": 1.99, "highest_plasma_frequency_eV": 2.92, "resistivity_times_mean_free_path_along_best_axis_1e-16_ohm_m2": 20.0, "resistivity_times_mean_free_path_along_worst_axis_1e-16_ohm_m2": 39.1, "spin_polarisation_of_current_percent": 3}, "ground_state": {"method": "r²SCAN", "program": "dft", "energy_above_hull_meV_per_atom": 100, "magnetic_order": "ferromagnetic"}, "notes_on_the_results": {"notes": ["The plasma frequency is 2.92 eV along c, 2.09 along b and 1.99 along a, with a root mean square of 2.37.", "The resistivity times λ is 20.0 × 10⁻¹⁶ Ω m² along c, 36.3 along b and 39.1 along a, with a harmonic mean of 29.1.", "The mean plasma frequency is 1.70 eV for the majority spin and 1.65 eV for the minority spin, which add in squares. In these sums the two spins have 0.34 and 0.32 states per eV and atom, with root-mean-square velocities of 3.07 and 3.10 × 10⁵ m/s. With one relaxation time, the current's spin polarisation is 3%, in favour of the majority spin.", "The remaining notes are on the crystal's structure and ground state.", "DFT often gives a metal weak moments that the real one lacks, so this one's may not be real."]}, "run_times": {"this_property": ["r²SCAN single point with band energies, 8 runs (14 atoms, 240 k-points, spin-polarised): from 98 s (bands at 45 k-points) to 3.7 min (bands at 315 k-points) on 16 vCPUs (Intel Xeon), summing to 19 min.", "BoltzTraP2, band interpolation and Boltzmann transport, 4 runs (14 atoms, 20 bands): from 3 s (45 irreducible k-points) to 5 s (630 irreducible k-points) on 4 vCPUs (AMD EPYC), summing to 14 s.", "Together these used 5.0 vCPU-hours."]}}